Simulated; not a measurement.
{"material": "amorphous Ti₀.₆B₀.₄O₁.₃₁N₀.₃₃ on GaN", "family": "amorphous insulators on GaN and silicon carbide", "design": {"channel": "GaN", "host": "Ti", "guest": "B", "share": 0.4, "nitrogen": 0.2}, "what": "one periodic stack of amorphous Ti₀.₆B₀.₄O₁.₃₁N₀.₃₃ and GaN(0001), with two interfaces", "formula": "Ga120Ti28B19H18N137O68", "method": "Quenched from the melt with the learned potential PET-MAD, and partly relaxed in r²SCAN with the channel's inner planes held. The barriers use this stack's line-up, HSE06 edges for the channel, and dielectric-dependent PBE0 edges for the vibrating glass. The channel is two mirrored halves, whose backs are capped with hydrogen and face each other across a gap.", "check_against_measurements": {"summary": "Barriers for holes were compared with 18 photoemission values from three groups, mostly of simple oxides on GaN. A change of insulator within one group's values was 0.63 eV off, against 1.03 eV for predicting no change, but among the metal oxides alone it was hardly better than predicting no change. Barriers for electrons failed the same check (1.6 eV off, no better than no change), and oxynitrides, the interface's own dipole and the other properties are unchecked.", "properties": {"barrier for holes": {"bar": "missed, with an error in a change of 0.63 eV, where 0.5 was allowed and predicting no change gives 1.03", "least_change_taken_as_resolved": "0.65 eV"}}, "failed": {"barrier for electrons": "an error in a change of 1.63 eV, against a bar of 0.50 and 1.60 for predicting no change"}}, "known_limit": "Against 12 measured cases on GaN and SiC, ten of this method's conduction edges were within about 0.8 eV, as often high as low. MgO's was about 3 eV too low, and that of an oxide of Al and Ti 1.5 eV too high. So a change in the barrier for electrons between insulators was no better than predicting none.", "caveats": ["By our own rule, a cell is partly crystallised if its cations' strongest Bragg peak is over half a perfect crystal's. Glassy ones have 0.15 to 0.4 of it, and some lie between.", "The hybrid's gaps of these glasses can miss those of real films by about 2 eV either way. Silica's is 9.9 eV against a measured 8.9 (Afanas'ev and Stesmans, 2000), and MgO's barriers on GaN are 2.3 eV for holes and 0.1 for electrons, against a measured 1.2 and 2.8 (Supardan and colleagues, 2019)."], "against_photoemission": "This very pair wasn't compared. In the check's TiO₂ on GaN, the insulator's conduction edge over the channel's valence edge is 0.53 eV above one group's measured value, and the barrier for holes is 0.34 eV above one group's measured value. Nitrogen moves the valence edge, and this design may miss by another amount.", "quench_ps": 14.1, "partly_crystallised": false, "strongest_bragg_peak_of_the_cations": 0.226, "barriers_ev": {"electrons": 1.345, "holes": -0.175}, "r2scan_gap_at_one_k_point_ev": 1.454, "largest_force_left_ev_angstrom": 0.061, "structure_from_learned_potential": {"lattice_angstrom": [[9.567, 5.524, 0.0], [-9.567, 5.524, 0.0], [0.0, 0.0, 46.334]], "sites_fractional": [["Ga", 0.9982, 0.5013, 0.6059], ["Ga", 0.1656, 0.8325, 0.6057], ["Ga", 0.9963, 0.0009, 0.6055], ["Ga", 0.1669, 0.3349, 0.6047], ["Ga", 0.3347, 0.6668, 0.6066], ["Ga", 0.3283, 0.1637, 0.6042], ["Ga", 0.5017, 0.5016, 0.5977], ["Ga", 0.6659, 0.8324, 0.6038], ["Ga", 0.4997, 0.0035, 0.604], ["Ga", 0.6678, 0.3352, 0.605], ["Ga", 0.8318, 0.6639, 0.6057], ["Ga", 0.8382, 0.1696, 0.6031], ["N", 0.1686, 0.6665, 0.5925], ["N", 0.3306, 0.9996, 0.591], ["N", 0.1652, 0.167, 0.5912], ["N", 0.3349, 0.5029, 0.5911], ["N", 0.4978, 0.8346, 0.5922], ["N", 0.498, 0.3313, 0.5916], ["N", 0.668, 0.6668, 0.5902], ["N", 0.8312, 0.9991, 0.5906], ["N", 0.6691, 0.1693, 0.5916], ["N", 0.8315, 0.4985, 0.5904], ["N", 0.9977, 0.8336, 0.5927], ["N", 0.0044, 0.3383, 0.5905], ["Ga", 0.1666, 0.6664, 0.55], ["Ga", 0.3324, 0.9992, 0.5491], ["Ga", 0.1661, 0.1665, 0.5492], ["Ga", 0.3317, 0.5006, 0.5485], ["Ga", 0.4993, 0.8332, 0.5496], ["Ga", 0.5, 0.3315, 0.5484], ["Ga", 0.669, 0.6683, 0.5481], ["Ga", 0.8337, 0.0001, 0.5489], ["Ga", 0.6674, 0.1672, 0.5492], ["Ga", 0.8335, 0.4998, 0.5491], ["Ga", 0.9998, 0.8335, 0.55], ["Ga", 0.0007, 0.3346, 0.549], ["N", 0.0, 0.5, 0.5357], ["N", 0.1667, 0.8333, 0.5357], ["N", 0.0, 0.0, 0.5357], ["N", 0.1667, 0.3333, 0.5357], ["N", 0.3333, 0.6667, 0.5357], ["N", 0.3333, 0.1667, 0.5357], ["N", 0.5, 0.5, 0.5357], ["N", 0.6667, 0.8333, 0.5357], ["N", 0.5, 0.0, 0.5357], ["N", 0.6667, 0.3333, 0.5357], ["N", 0.8333, 0.6667, 0.5357], ["N", 0.8333, 0.1667, 0.5357], ["Ga", 0.0, 0.5, 0.4934], ["Ga", 0.1667, 0.8333, 0.4934], ["Ga", 0.0, 0.0, 0.4934], ["Ga", 0.1667, 0.3333, 0.4934], ["Ga", 0.3333, 0.6667, 0.4934], ["Ga", 0.3333, 0.1667, 0.4934], ["Ga", 0.5, 0.5, 0.4934], ["Ga", 0.6667, 0.8333, 0.4934], ["Ga", 0.5, 0.0, 0.4934], ["Ga", 0.6667, 0.3333, 0.4934], ["Ga", 0.8333, 0.6667, 0.4934], ["Ga", 0.8333, 0.1667, 0.4934], ["N", 0.1667, 0.6667, 0.4796], ["N", 0.3333, 1.0, 0.4796], ["N", 0.1667, 0.1667, 0.4796], ["N", 0.3333, 0.5, 0.4796], ["N", 0.5, 0.8333, 0.4796], ["N", 0.5, 0.3333, 0.4796], ["N", 0.6667, 0.6667, 0.4796], ["N", 0.8333, 1.0, 0.4796], ["N", 0.6667, 0.1667, 0.4796], ["N", 0.8333, 0.5, 0.4796], ["N", 0.0, 0.8333, 0.4796], ["N", 1.0, 0.3333, 0.4796], ["Ga", 0.1667, 0.6667, 0.4374], ["Ga", 0.3333, 1.0, 0.4374], ["Ga", 0.1667, 0.1667, 0.4374], ["Ga", 0.3333, 0.5, 0.4374], ["Ga", 0.5, 0.8333, 0.4374], ["Ga", 0.5, 0.3333, 0.4374], ["Ga", 0.6667, 0.6667, 0.4374], ["Ga", 0.8333, 1.0, 0.4374], ["Ga", 0.6667, 0.1667, 0.4374], ["Ga", 0.8333, 0.5, 0.4374], ["Ga", 0.0, 0.8333, 0.4374], ["Ga", 1.0, 0.3333, 0.4374], ["N", 0.0, 0.5, 0.4236], ["N", 0.1667, 0.8333, 0.4236], ["N", 0.0, 0.0, 0.4236], ["N", 0.1667, 0.3333, 0.4236], ["N", 0.3333, 0.6667, 0.4236], ["N", 0.3333, 0.1667, 0.4236], ["N", 0.5, 0.5, 0.4236], ["N", 0.6667, 0.8333, 0.4236], ["N", 0.5, 0.0, 0.4236], ["N", 0.6667, 0.3333, 0.4236], ["N", 0.8333, 0.6667, 0.4236], ["N", 0.8333, 0.1667, 0.4236], ["Ga", 0.0, 0.5, 0.3813], ["Ga", 0.1667, 0.8333, 0.3813], ["Ga", 0.0, 0.0, 0.3813], ["Ga", 0.1667, 0.3333, 0.3813], ["Ga", 0.3333, 0.6667, 0.3813], ["Ga", 0.3333, 0.1667, 0.3813], ["Ga", 0.5, 0.5, 0.3813], ["Ga", 0.6667, 0.8333, 0.3813], ["Ga", 0.5, 0.0, 0.3813], ["Ga", 0.6667, 0.3333, 0.3813], ["Ga", 0.8333, 0.6667, 0.3813], ["Ga", 0.8333, 0.1667, 0.3813], ["N", 0.1667, 0.6667, 0.3675], ["N", 0.3333, 1.0, 0.3675], ["N", 0.1667, 0.1667, 0.3675], ["N", 0.3333, 0.5, 0.3675], ["N", 0.5, 0.8333, 0.3675], ["N", 0.5, 0.3333, 0.3675], ["N", 0.6667, 0.6667, 0.3675], ["N", 0.8333, 1.0, 0.3675], ["N", 0.6667, 0.1667, 0.3675], ["N", 0.8333, 0.5, 0.3675], ["N", 0.0, 0.8333, 0.3675], ["N", 1.0, 0.3333, 0.3675], ["H", 0.3333, 1.0, 0.3455], ["H", 0.1667, 0.1667, 0.3455], ["H", 0.3333, 0.5, 0.3455], ["H", 0.5, 0.8333, 0.3455], ["H", 0.6667, 0.6667, 0.3455], ["H", 0.6667, 0.1667, 0.3455], ["H", 0.8333, 0.5, 0.3455], ["H", 0.0, 0.8333, 0.3455], ["H", 1.0, 0.3333, 0.3455], ["Ga", 0.9992, 0.5005, 0.0002], ["Ga", 0.1635, 0.8324, 0.0006], ["Ga", 0.9996, 0.0016, 0.0019], ["Ga", 0.1672, 0.3378, 0.9977], ["Ga", 0.3326, 0.6636, 0.0003], ["Ga", 0.3304, 0.1634, 0.0018], ["Ga", 0.494, 0.4921, 0.001], ["Ga", 0.6689, 0.8357, 0.9989], ["Ga", 0.5018, 0.9991, 0.0073], ["Ga", 0.6612, 0.3291, 0.9985], ["Ga", 0.8353, 0.6686, 0.0003], ["Ga", 0.8407, 0.1668, 0.9993], ["N", 0.1671, 0.6682, 0.0137], ["N", 0.3328, 0.9964, 0.0147], ["N", 0.1665, 0.1702, 0.0133], ["N", 0.3317, 0.4984, 0.0146], ["N", 0.5002, 0.8311, 0.014], ["N", 0.4979, 0.3273, 0.0154], ["N", 0.6642, 0.665, 0.0119], ["N", 0.8333, 0.0006, 0.0145], ["N", 0.6716, 0.166, 0.0127], ["N", 0.8282, 0.497, 0.0127], ["N", 0.0002, 0.8341, 0.016], ["N", 0.9986, 0.3346, 0.014], ["Ga", 0.1667, 0.6668, 0.056], ["Ga", 0.3316, 0.9993, 0.0573], ["Ga", 0.1665, 0.1681, 0.0558], ["Ga", 0.3325, 0.4989, 0.0561], ["Ga", 0.5, 0.831, 0.0567], ["Ga", 0.5002, 0.3328, 0.0566], ["Ga", 0.6665, 0.6664, 0.0554], ["Ga", 0.8333, 0.0003, 0.0563], ["Ga", 0.6698, 0.169, 0.0563], ["Ga", 0.8327, 0.4997, 0.0555], ["Ga", 0.9999, 0.8333, 0.057], ["Ga", 0.0004, 0.3337, 0.0558], ["N", 0.0, 0.5, 0.0699], ["N", 0.1667, 0.8333, 0.0699], ["N", 0.0, 0.0, 0.0699], ["N", 0.1667, 0.3333, 0.0699], ["N", 0.3333, 0.6667, 0.0699], ["N", 0.3333, 0.1667, 0.0699], ["N", 0.5, 0.5, 0.0699], ["N", 0.6667, 0.8333, 0.0699], ["N", 0.5, 0.0, 0.0699], ["N", 0.6667, 0.3333, 0.0699], ["N", 0.8333, 0.6667, 0.0699], ["N", 0.8333, 0.1667, 0.0699], ["Ga", 0.0, 0.5, 0.1121], ["Ga", 0.1667, 0.8333, 0.1121], ["Ga", 0.0, 0.0, 0.1121], ["Ga", 0.1667, 0.3333, 0.1121], ["Ga", 0.3333, 0.6667, 0.1121], ["Ga", 0.3333, 0.1667, 0.1121], ["Ga", 0.5, 0.5, 0.1121], ["Ga", 0.6667, 0.8333, 0.1121], ["Ga", 0.5, 0.0, 0.1121], ["Ga", 0.6667, 0.3333, 0.1121], ["Ga", 0.8333, 0.6667, 0.1121], ["Ga", 0.8333, 0.1667, 0.1121], ["N", 0.1667, 0.6667, 0.1259], ["N", 0.3333, 1.0, 0.1259], ["N", 0.1667, 0.1667, 0.1259], ["N", 0.3333, 0.5, 0.1259], ["N", 0.5, 0.8333, 0.1259], ["N", 0.5, 0.3333, 0.1259], ["N", 0.6667, 0.6667, 0.1259], ["N", 0.8333, 1.0, 0.1259], ["N", 0.6667, 0.1667, 0.1259], ["N", 0.8333, 0.5, 0.1259], ["N", 0.0, 0.8333, 0.1259], ["N", 1.0, 0.3333, 0.1259], ["Ga", 0.1667, 0.6667, 0.1682], ["Ga", 0.3333, 1.0, 0.1682], ["Ga", 0.1667, 0.1667, 0.1682], ["Ga", 0.3333, 0.5, 0.1682], ["Ga", 0.5, 0.8333, 0.1682], ["Ga", 0.5, 0.3333, 0.1682], ["Ga", 0.6667, 0.6667, 0.1682], ["Ga", 0.8333, 1.0, 0.1682], ["Ga", 0.6667, 0.1667, 0.1682], ["Ga", 0.8333, 0.5, 0.1682], ["Ga", 0.0, 0.8333, 0.1682], ["Ga", 1.0, 0.3333, 0.1682], ["N", 0.0, 0.5, 0.182], ["N", 0.1667, 0.8333, 0.182], ["N", 0.0, 0.0, 0.182], ["N", 0.1667, 0.3333, 0.182], ["N", 0.3333, 0.6667, 0.182], ["N", 0.3333, 0.1667, 0.182], ["N", 0.5, 0.5, 0.182], ["N", 0.6667, 0.8333, 0.182], ["N", 0.5, 0.0, 0.182], ["N", 0.6667, 0.3333, 0.182], ["N", 0.8333, 0.6667, 0.182], ["N", 0.8333, 0.1667, 0.182], ["Ga", 0.0, 0.5, 0.2242], ["Ga", 0.1667, 0.8333, 0.2242], ["Ga", 0.0, 0.0, 0.2242], ["Ga", 0.1667, 0.3333, 0.2242], ["Ga", 0.3333, 0.6667, 0.2242], ["Ga", 0.3333, 0.1667, 0.2242], ["Ga", 0.5, 0.5, 0.2242], ["Ga", 0.6667, 0.8333, 0.2242], ["Ga", 0.5, 0.0, 0.2242], ["Ga", 0.6667, 0.3333, 0.2242], ["Ga", 0.8333, 0.6667, 0.2242], ["Ga", 0.8333, 0.1667, 0.2242], ["N", 0.1667, 0.6667, 0.238], ["N", 0.3333, 1.0, 0.238], ["N", 0.1667, 0.1667, 0.238], ["N", 0.3333, 0.5, 0.238], ["N", 0.5, 0.8333, 0.238], ["N", 0.5, 0.3333, 0.238], ["N", 0.6667, 0.6667, 0.238], ["N", 0.8333, 1.0, 0.238], ["N", 0.6667, 0.1667, 0.238], ["N", 0.8333, 0.5, 0.238], ["N", 0.0, 0.8333, 0.238], ["N", 1.0, 0.3333, 0.238], ["H", 0.3333, 1.0, 0.26], ["H", 0.1667, 0.1667, 0.26], ["H", 0.3333, 0.5, 0.26], ["H", 0.5, 0.8333, 0.26], ["H", 0.6667, 0.6667, 0.26], ["H", 0.6667, 0.1667, 0.26], ["H", 0.8333, 0.5, 0.26], ["H", 0.0, 0.8333, 0.26], ["H", 1.0, 0.3333, 0.26], ["O", 0.6788, 0.8899, 0.7951], ["Ti", 0.463, 0.3844, 0.7756], ["Ti", 0.1882, 0.1835, 0.6687], ["O", 0.3011, 0.7906, 0.6778], ["B", 0.6637, 0.8793, 0.6646], ["B", 0.2555, 0.994, 0.9471], ["O", 0.7618, 0.358, 0.7482], ["N", 0.702, 0.7847, 0.7343], ["O", 0.0557, 0.5929, 0.735], ["B", 0.304, 0.1644, 0.8383], ["Ti", 0.28, 0.5351, 0.7894], ["O", 0.8682, 0.9739, 0.9051], ["O", 0.3414, 0.6539, 0.9614], ["O", 0.1594, 0.8342, 0.6446], ["N", 0.1401, 0.8603, 0.9586], ["N", 0.4907, 0.7915, 0.7412], ["O", 0.7816, 0.5347, 0.7009], ["O", 0.3292, 0.1647, 0.6454], ["O", 0.9, 0.3658, 0.8768], ["Ti", 0.7538, 0.9859, 0.872], ["B", 0.9998, 0.8526, 0.96], ["O", 0.3543, 0.7262, 0.8741], ["Ti", 0.4274, 0.4186, 0.8907], ["B", 0.1867, 0.8018, 0.6705], ["O", 0.9978, 0.3285, 0.918], ["O", 0.7149, 0.0168, 0.7357], ["N", 0.7902, 0.9893, 0.677], ["O", 0.9874, 0.9676, 0.9623], ["Ti", 0.5004, 0.7141, 0.8874], ["O", 0.9866, 0.056, 0.7902], ["Ti", 0.5668, 0.7155, 0.8125], ["O", 0.8351, 0.757, 0.866], ["O", 0.0778, 0.4604, 0.7785], ["O", 0.3089, 0.8611, 0.7405], ["B", 0.9368, 0.8969, 0.8629], ["O", 0.1617, 0.0667, 0.6981], ["Ti", 0.0912, 0.4437, 0.7367], ["O", 0.6837, 0.8835, 0.9611], ["O", 0.7766, 0.1455, 0.9017], ["O", 0.8921, 0.7158, 0.9616], ["B", 0.4026, 0.7703, 0.6664], ["O", 0.5858, 0.4927, 0.7435], ["Ti", 0.3974, 0.0768, 0.7391], ["Ti", 0.4855, 0.1633, 0.6631], ["B", 0.8422, 0.4143, 0.8574], ["O", 0.905, 0.621, 0.9095], ["O", 0.2955, 0.3526, 0.7958], ["B", 0.0979, 0.011, 0.724], ["O", 0.3611, 0.1167, 0.8577], ["O", 0.9397, 0.2578, 0.7332], ["N", 0.7326, 0.4466, 0.8607], ["O", 0.3924, 0.2305, 0.7545], ["O", 0.2995, 0.2872, 0.8448], ["O", 0.5462, 0.0978, 0.7583], ["O", 0.3205, 0.1187, 0.962], ["Ti", 0.8783, 0.0783, 0.7121], ["Ti", 0.2383, 0.9831, 0.8829], ["O", 0.2038, 0.8122, 0.8742], ["O", 0.0136, 0.1894, 0.682], ["Ti", 0.7453, 0.1904, 0.7562], ["O", 0.4565, 0.125, 0.7013], ["O", 0.8945, 0.4464, 0.8292], ["O", 0.3809, 0.6201, 0.822], ["B", 0.2441, 0.7255, 0.8876], ["N", 0.1264, 0.3577, 0.8263], ["B", 0.6868, 0.7008, 0.8542], ["O", 0.5685, 0.3616, 0.802], ["N", 0.9673, 0.4844, 0.6456], ["O", 0.8291, 0.576, 0.7839], ["B", 0.0049, 0.2819, 0.9459], ["Ti", 0.9679, 0.3474, 0.6686], ["O", 0.88, 0.172, 0.9581], ["O", 0.8006, 0.6121, 0.6432], ["O", 0.8846, 0.1822, 0.6416], ["B", 0.8481, 0.8275, 0.7354], ["O", 0.0062, 0.0468, 0.6443], ["Ti", 0.806, 0.4801, 0.6648], ["N", 0.1709, 0.9825, 0.7464], ["B", 0.2363, 0.3301, 0.8233], ["B", 0.9138, 0.0871, 0.6593], ["O", 0.4936, 0.0349, 0.643], ["B", 0.637, 0.8714, 0.7379], ["Ti", 0.0412, 0.6596, 0.9357], ["O", 0.5356, 0.8545, 0.675], ["O", 0.2444, 0.0912, 0.8135], ["Ti", 0.4758, 0.3076, 0.9424], ["N", 0.3673, 0.5296, 0.9072], ["O", 0.6361, 0.3261, 0.6461], ["O", 0.299, 0.9929, 0.92], ["O", 0.3579, 0.6547, 0.6472], ["N", 0.6753, 0.6344, 0.8243], ["O", 0.3069, 0.3318, 0.6894], ["N", 0.1785, 0.65, 0.9134], ["Ti", 0.9789, 0.3576, 0.8094], ["O", 0.8205, 0.323, 0.6861], ["O", 0.451, 0.5943, 0.697], ["Ti", 0.7402, 0.5616, 0.8908], ["O", 0.0026, 0.8123, 0.7947], ["O", 0.5939, 0.4394, 0.9144], ["O", 0.2018, 0.3543, 0.6438], ["O", 0.9016, 0.9811, 0.8473], ["O", 0.3474, 0.255, 0.9102], ["O", 0.3072, 0.7099, 0.7766], ["Ti", 0.8256, 0.0387, 0.8108], ["Ti", 0.2954, 0.4821, 0.6769], ["N", 0.8319, 0.1945, 0.7905], ["N", 0.9031, 0.7338, 0.745], ["Ti", 0.7247, 0.4973, 0.8198], ["O", 0.2682, 0.4861, 0.7445], ["N", 0.138, 0.3545, 0.9585], ["O", 0.1355, 0.4627, 0.6938], ["N", 0.59, 0.5942, 0.8758], ["O", 0.4485, 0.4226, 0.9642], ["O", 0.1009, 0.79, 0.6936], ["O", 0.6103, 0.8864, 0.9049], ["O", 0.6698, 0.8059, 0.6418], ["Ti", 0.7692, 0.9989, 0.9314], ["B", 0.3716, 0.7903, 0.7534], ["O", 0.0681, 0.9533, 0.8737], ["Ti", 0.2359, 0.5285, 0.9348], ["Ti", 0.5082, 0.6266, 0.7351], ["Ti", 0.7634, 0.5183, 0.7389], ["O", 0.0065, 0.5248, 0.9609], ["O", 0.7618, 0.0971, 0.8432], ["Ti", 0.1065, 0.7736, 0.7316], ["Ti", 0.1085, 0.0012, 0.7863], ["B", 0.8859, 0.2782, 0.899], ["O", 0.6117, 0.2871, 0.9607], ["B", 0.9114, 0.7125, 0.7765], ["N", 0.6304, 0.8037, 0.8527], ["N", 0.9511, 0.9676, 0.7268], ["O", 0.4801, 0.5843, 0.7773]]}, "structure_after_r2scan": {"lattice_angstrom": [[9.567, 5.524, 0.0], [-9.567, 5.524, 0.0], [0.0, 0.0, 46.334]], "sites_fractional": [["Ga", 0.0018, 0.5039, 0.6065], ["Ga", 0.1692, 0.8354, 0.6061], ["Ga", 0.0001, 0.0037, 0.6062], ["Ga", 0.1705, 0.3373, 0.6053], ["Ga", 0.3385, 0.6701, 0.6068], ["Ga", 0.3316, 0.1661, 0.6047], ["Ga", 0.504, 0.5037, 0.5987], ["Ga", 0.6697, 0.8358, 0.6044], ["Ga", 0.503, 0.0067, 0.6044], ["Ga", 0.6717, 0.3383, 0.6056], ["Ga", 0.8349, 0.6667, 0.6064], ["Ga", 0.8423, 0.1725, 0.6041], ["N", 0.1721, 0.6697, 0.5926], ["N", 0.334, 0.0025, 0.591], ["N", 0.1689, 0.1697, 0.5914], ["N", 0.3378, 0.5057, 0.5911], ["N", 0.5017, 0.838, 0.5922], ["N", 0.5014, 0.334, 0.5918], ["N", 0.6704, 0.6691, 0.5906], ["N", 0.8355, 0.0026, 0.5908], ["N", 0.6732, 0.1725, 0.5919], ["N", 0.8349, 0.5012, 0.5907], ["N", 0.0008, 0.8362, 0.5929], ["N", 0.0078, 0.3408, 0.5908], ["Ga", 0.167, 0.6667, 0.5503], ["Ga", 0.3328, 0.9996, 0.5494], ["Ga", 0.1664, 0.1668, 0.5496], ["Ga", 0.3321, 0.5008, 0.5488], ["Ga", 0.4998, 0.8338, 0.5499], ["Ga", 0.5003, 0.3319, 0.5489], ["Ga", 0.6692, 0.6684, 0.5486], ["Ga", 0.8343, 0.0008, 0.5493], ["Ga", 0.6681, 0.1677, 0.5496], ["Ga", 0.8339, 0.5001, 0.5495], ["Ga", 0.0, 0.8339, 0.5504], ["Ga", 0.0011, 0.335, 0.5495], ["N", 0.0, 0.5, 0.5357], ["N", 0.1667, 0.8333, 0.5357], ["N", 0.0, 0.0, 0.5357], ["N", 0.1667, 0.3333, 0.5357], ["N", 0.3333, 0.6667, 0.5357], ["N", 0.3333, 0.1667, 0.5357], ["N", 0.5, 0.5, 0.5357], ["N", 0.6667, 0.8333, 0.5357], ["N", 0.5, 0.0, 0.5357], ["N", 0.6667, 0.3333, 0.5357], ["N", 0.8333, 0.6667, 0.5357], ["N", 0.8333, 0.1667, 0.5357], ["Ga", 0.0, 0.5, 0.4934], ["Ga", 0.1667, 0.8333, 0.4934], ["Ga", 0.0, 0.0, 0.4934], ["Ga", 0.1667, 0.3333, 0.4934], ["Ga", 0.3333, 0.6667, 0.4934], ["Ga", 0.3333, 0.1667, 0.4934], ["Ga", 0.5, 0.5, 0.4934], ["Ga", 0.6667, 0.8333, 0.4934], ["Ga", 0.5, 0.0, 0.4934], ["Ga", 0.6667, 0.3333, 0.4934], ["Ga", 0.8333, 0.6667, 0.4934], ["Ga", 0.8333, 0.1667, 0.4934], ["N", 0.1667, 0.6667, 0.4796], ["N", 0.3333, 1.0, 0.4796], ["N", 0.1667, 0.1667, 0.4796], ["N", 0.3333, 0.5, 0.4796], ["N", 0.5, 0.8333, 0.4796], ["N", 0.5, 0.3333, 0.4796], ["N", 0.6667, 0.6667, 0.4796], ["N", 0.8333, 1.0, 0.4796], ["N", 0.6667, 0.1667, 0.4796], ["N", 0.8333, 0.5, 0.4796], ["N", 0.0, 0.8333, 0.4796], ["N", 1.0, 0.3333, 0.4796], ["Ga", 0.1667, 0.6667, 0.4374], ["Ga", 0.3333, 1.0, 0.4374], ["Ga", 0.1667, 0.1667, 0.4374], ["Ga", 0.3333, 0.5, 0.4374], ["Ga", 0.5, 0.8333, 0.4374], ["Ga", 0.5, 0.3333, 0.4374], ["Ga", 0.6667, 0.6667, 0.4374], ["Ga", 0.8333, 1.0, 0.4374], ["Ga", 0.6667, 0.1667, 0.4374], ["Ga", 0.8333, 0.5, 0.4374], ["Ga", 0.0, 0.8333, 0.4374], ["Ga", 1.0, 0.3333, 0.4374], ["N", 0.0, 0.5, 0.4236], ["N", 0.1667, 0.8333, 0.4236], ["N", 0.0, 0.0, 0.4236], ["N", 0.1667, 0.3333, 0.4236], ["N", 0.3333, 0.6667, 0.4236], ["N", 0.3333, 0.1667, 0.4236], ["N", 0.5, 0.5, 0.4236], ["N", 0.6667, 0.8333, 0.4236], ["N", 0.5, 0.0, 0.4236], ["N", 0.6667, 0.3333, 0.4236], ["N", 0.8333, 0.6667, 0.4236], ["N", 0.8333, 0.1667, 0.4236], ["Ga", 0.0, 0.5, 0.3813], ["Ga", 0.1667, 0.8333, 0.3813], ["Ga", 0.0, 0.0, 0.3813], ["Ga", 0.1667, 0.3333, 0.3813], ["Ga", 0.3333, 0.6667, 0.3813], ["Ga", 0.3333, 0.1667, 0.3813], ["Ga", 0.5, 0.5, 0.3813], ["Ga", 0.6667, 0.8333, 0.3813], ["Ga", 0.5, 0.0, 0.3813], ["Ga", 0.6667, 0.3333, 0.3813], ["Ga", 0.8333, 0.6667, 0.3813], ["Ga", 0.8333, 0.1667, 0.3813], ["N", 0.1667, 0.6667, 0.3675], ["N", 0.3333, 1.0, 0.3675], ["N", 0.1667, 0.1667, 0.3675], ["N", 0.3333, 0.5, 0.3675], ["N", 0.5, 0.8333, 0.3675], ["N", 0.5, 0.3333, 0.3675], ["N", 0.6667, 0.6667, 0.3675], ["N", 0.8333, 1.0, 0.3675], ["N", 0.6667, 0.1667, 0.3675], ["N", 0.8333, 0.5, 0.3675], ["N", 0.0, 0.8333, 0.3675], ["N", 1.0, 0.3333, 0.3675], ["H", 0.3333, 1.0, 0.3455], ["H", 0.1667, 0.1667, 0.3455], ["H", 0.3333, 0.5, 0.3455], ["H", 0.5, 0.8333, 0.3455], ["H", 0.6667, 0.6667, 0.3455], ["H", 0.6667, 0.1667, 0.3455], ["H", 0.8333, 0.5, 0.3455], ["H", 0.0, 0.8333, 0.3455], ["H", 1.0, 0.3333, 0.3455], ["Ga", 0.9967, 0.4975, 0.0002], ["Ga", 0.161, 0.8296, 0.0004], ["Ga", 0.9977, 0.9993, 0.0018], ["Ga", 0.1645, 0.3346, 0.9969], ["Ga", 0.3296, 0.6608, 0.0001], ["Ga", 0.3291, 0.1616, 0.0012], ["Ga", 0.4904, 0.4885, 0.0007], ["Ga", 0.6659, 0.8339, 0.999], ["Ga", 0.5, 0.9969, 0.0066], ["Ga", 0.6586, 0.3265, 0.9984], ["Ga", 0.8328, 0.6662, 0.0005], ["Ga", 0.8382, 0.1644, 0.999], ["N", 0.1644, 0.6658, 0.0138], ["N", 0.331, 0.9941, 0.0145], ["N", 0.1653, 0.1679, 0.0133], ["N", 0.3285, 0.4956, 0.0144], ["N", 0.4968, 0.8284, 0.0143], ["N", 0.4961, 0.3249, 0.0155], ["N", 0.6613, 0.6625, 0.0119], ["N", 0.8317, 0.9986, 0.0146], ["N", 0.6696, 0.1639, 0.0129], ["N", 0.8261, 0.495, 0.0128], ["N", 0.9984, 0.8318, 0.0161], ["N", 0.9965, 0.3322, 0.0141], ["Ga", 0.1664, 0.6666, 0.0558], ["Ga", 0.3315, 0.9992, 0.0569], ["Ga", 0.1665, 0.1681, 0.0555], ["Ga", 0.3318, 0.4984, 0.0558], ["Ga", 0.4994, 0.8308, 0.0566], ["Ga", 0.4999, 0.3325, 0.0564], ["Ga", 0.6659, 0.666, 0.0551], ["Ga", 0.8333, 0.0003, 0.0561], ["Ga", 0.6695, 0.1686, 0.056], ["Ga", 0.8324, 0.4993, 0.0553], ["Ga", 0.9998, 0.8332, 0.0569], ["Ga", 0.0002, 0.3334, 0.0556], ["N", 0.0, 0.5, 0.0699], ["N", 0.1667, 0.8333, 0.0699], ["N", 0.0, 0.0, 0.0699], ["N", 0.1667, 0.3333, 0.0699], ["N", 0.3333, 0.6667, 0.0699], ["N", 0.3333, 0.1667, 0.0699], ["N", 0.5, 0.5, 0.0699], ["N", 0.6667, 0.8333, 0.0699], ["N", 0.5, 0.0, 0.0699], ["N", 0.6667, 0.3333, 0.0699], ["N", 0.8333, 0.6667, 0.0699], ["N", 0.8333, 0.1667, 0.0699], ["Ga", 0.0, 0.5, 0.1121], ["Ga", 0.1667, 0.8333, 0.1121], ["Ga", 0.0, 0.0, 0.1121], ["Ga", 0.1667, 0.3333, 0.1121], ["Ga", 0.3333, 0.6667, 0.1121], ["Ga", 0.3333, 0.1667, 0.1121], ["Ga", 0.5, 0.5, 0.1121], ["Ga", 0.6667, 0.8333, 0.1121], ["Ga", 0.5, 0.0, 0.1121], ["Ga", 0.6667, 0.3333, 0.1121], ["Ga", 0.8333, 0.6667, 0.1121], ["Ga", 0.8333, 0.1667, 0.1121], ["N", 0.1667, 0.6667, 0.1259], ["N", 0.3333, 1.0, 0.1259], ["N", 0.1667, 0.1667, 0.1259], ["N", 0.3333, 0.5, 0.1259], ["N", 0.5, 0.8333, 0.1259], ["N", 0.5, 0.3333, 0.1259], ["N", 0.6667, 0.6667, 0.1259], ["N", 0.8333, 1.0, 0.1259], ["N", 0.6667, 0.1667, 0.1259], ["N", 0.8333, 0.5, 0.1259], ["N", 0.0, 0.8333, 0.1259], ["N", 1.0, 0.3333, 0.1259], ["Ga", 0.1667, 0.6667, 0.1682], ["Ga", 0.3333, 1.0, 0.1682], ["Ga", 0.1667, 0.1667, 0.1682], ["Ga", 0.3333, 0.5, 0.1682], ["Ga", 0.5, 0.8333, 0.1682], ["Ga", 0.5, 0.3333, 0.1682], ["Ga", 0.6667, 0.6667, 0.1682], ["Ga", 0.8333, 1.0, 0.1682], ["Ga", 0.6667, 0.1667, 0.1682], ["Ga", 0.8333, 0.5, 0.1682], ["Ga", 0.0, 0.8333, 0.1682], ["Ga", 1.0, 0.3333, 0.1682], ["N", 0.0, 0.5, 0.182], ["N", 0.1667, 0.8333, 0.182], ["N", 0.0, 0.0, 0.182], ["N", 0.1667, 0.3333, 0.182], ["N", 0.3333, 0.6667, 0.182], ["N", 0.3333, 0.1667, 0.182], ["N", 0.5, 0.5, 0.182], ["N", 0.6667, 0.8333, 0.182], ["N", 0.5, 0.0, 0.182], ["N", 0.6667, 0.3333, 0.182], ["N", 0.8333, 0.6667, 0.182], ["N", 0.8333, 0.1667, 0.182], ["Ga", 0.0, 0.5, 0.2242], ["Ga", 0.1667, 0.8333, 0.2242], ["Ga", 0.0, 0.0, 0.2242], ["Ga", 0.1667, 0.3333, 0.2242], ["Ga", 0.3333, 0.6667, 0.2242], ["Ga", 0.3333, 0.1667, 0.2242], ["Ga", 0.5, 0.5, 0.2242], ["Ga", 0.6667, 0.8333, 0.2242], ["Ga", 0.5, 0.0, 0.2242], ["Ga", 0.6667, 0.3333, 0.2242], ["Ga", 0.8333, 0.6667, 0.2242], ["Ga", 0.8333, 0.1667, 0.2242], ["N", 0.1667, 0.6667, 0.238], ["N", 0.3333, 1.0, 0.238], ["N", 0.1667, 0.1667, 0.238], ["N", 0.3333, 0.5, 0.238], ["N", 0.5, 0.8333, 0.238], ["N", 0.5, 0.3333, 0.238], ["N", 0.6667, 0.6667, 0.238], ["N", 0.8333, 1.0, 0.238], ["N", 0.6667, 0.1667, 0.238], ["N", 0.8333, 0.5, 0.238], ["N", 0.0, 0.8333, 0.238], ["N", 1.0, 0.3333, 0.238], ["H", 0.3333, 1.0, 0.26], ["H", 0.1667, 0.1667, 0.26], ["H", 0.3333, 0.5, 0.26], ["H", 0.5, 0.8333, 0.26], ["H", 0.6667, 0.6667, 0.26], ["H", 0.6667, 0.1667, 0.26], ["H", 0.8333, 0.5, 0.26], ["H", 0.0, 0.8333, 0.26], ["H", 1.0, 0.3333, 0.26], ["O", 0.6943, 0.8979, 0.7966], ["Ti", 0.4574, 0.3873, 0.7764], ["Ti", 0.1981, 0.19, 0.6694], ["O", 0.3126, 0.8005, 0.6768], ["B", 0.6766, 0.8892, 0.6652], ["B", 0.2521, 0.9876, 0.9469], ["O", 0.7781, 0.3677, 0.7483], ["N", 0.7151, 0.7905, 0.735], ["O", 0.0755, 0.6009, 0.7365], ["B", 0.3008, 0.1633, 0.8386], ["Ti", 0.3019, 0.5582, 0.7878], ["O", 0.8467, 0.9683, 0.9067], ["O", 0.3296, 0.6473, 0.9613], ["O", 0.1671, 0.8437, 0.6447], ["N", 0.136, 0.8544, 0.9585], ["N", 0.5065, 0.8006, 0.7402], ["O", 0.7929, 0.5419, 0.7014], ["O", 0.3377, 0.1718, 0.6454], ["O", 0.8883, 0.3645, 0.8778], ["Ti", 0.7415, 0.9858, 0.8718], ["B", 0.9973, 0.8493, 0.9602], ["O", 0.3334, 0.7107, 0.8727], ["Ti", 0.4181, 0.4172, 0.8913], ["B", 0.1958, 0.8086, 0.6704], ["O", 0.9849, 0.32, 0.9181], ["O", 0.7304, 0.0248, 0.7359], ["N", 0.8024, 0.9978, 0.6778], ["O", 0.9873, 0.965, 0.9627], ["Ti", 0.485, 0.7091, 0.8861], ["O", 0.9897, 0.0429, 0.7909], ["Ti", 0.5776, 0.7254, 0.813], ["O", 0.8227, 0.7577, 0.87], ["O", 0.1009, 0.4649, 0.7797], ["O", 0.3241, 0.8707, 0.7382], ["B", 0.9268, 0.8974, 0.8672], ["O", 0.1755, 0.0749, 0.6989], ["Ti", 0.1077, 0.4512, 0.7374], ["O", 0.6683, 0.8825, 0.9619], ["O", 0.7594, 0.1432, 0.9018], ["O", 0.8878, 0.7134, 0.9622], ["B", 0.4147, 0.7799, 0.6658], ["O", 0.5894, 0.4953, 0.744], ["Ti", 0.4059, 0.0854, 0.739], ["Ti", 0.4938, 0.17, 0.6633], ["B", 0.8348, 0.4132, 0.8577], ["O", 0.8939, 0.6155, 0.9103], ["O", 0.2921, 0.3637, 0.7969], ["B", 0.1096, 0.0154, 0.7244], ["O", 0.35, 0.1103, 0.8587], ["O", 0.9593, 0.2654, 0.7334], ["N", 0.7291, 0.4516, 0.861], ["O", 0.3946, 0.2341, 0.7549], ["O", 0.2919, 0.2831, 0.8448], ["O", 0.5546, 0.1053, 0.7583], ["O", 0.3178, 0.1117, 0.9619], ["Ti", 0.8939, 0.0856, 0.7131], ["Ti", 0.2278, 0.9756, 0.8836], ["O", 0.1874, 0.8035, 0.8741], ["O", 0.0254, 0.1968, 0.6823], ["Ti", 0.7522, 0.1957, 0.7559], ["O", 0.4689, 0.1377, 0.7013], ["O", 0.8857, 0.4406, 0.8296], ["O", 0.3844, 0.6242, 0.8218], ["B", 0.2273, 0.7148, 0.8867], ["N", 0.0884, 0.3074, 0.8272], ["B", 0.68, 0.7005, 0.8558], ["O", 0.563, 0.3667, 0.8027], ["N", 0.9769, 0.4906, 0.6462], ["O", 0.8305, 0.5759, 0.7845], ["B", 0.9927, 0.2737, 0.9458], ["Ti", 0.9775, 0.3545, 0.6696], ["O", 0.8671, 0.1672, 0.9583], ["O", 0.8068, 0.6163, 0.6437], ["O", 0.8943, 0.1896, 0.6422], ["B", 0.8607, 0.8311, 0.736], ["O", 0.0162, 0.0536, 0.6446], ["Ti", 0.8149, 0.4864, 0.6657], ["N", 0.1808, 0.9847, 0.7468], ["B", 0.2195, 0.3167, 0.8232], ["B", 0.9245, 0.0942, 0.6598], ["O", 0.4992, 0.0394, 0.6431], ["B", 0.6524, 0.8789, 0.7375], ["Ti", 0.0319, 0.6534, 0.9356], ["O", 0.5472, 0.8633, 0.675], ["O", 0.2528, 0.0961, 0.8127], ["Ti", 0.4699, 0.3039, 0.9421], ["N", 0.3535, 0.5236, 0.9073], ["O", 0.6456, 0.3315, 0.6464], ["O", 0.2971, 0.9862, 0.9199], ["O", 0.3699, 0.6634, 0.6468], ["N", 0.6836, 0.6441, 0.8256], ["O", 0.3179, 0.3395, 0.6896], ["N", 0.1651, 0.6407, 0.9129], ["Ti", 0.9798, 0.3596, 0.809], ["O", 0.8308, 0.331, 0.6872], ["O", 0.4656, 0.6035, 0.696], ["Ti", 0.7307, 0.562, 0.8916], ["O", 0.0206, 0.805, 0.7951], ["O", 0.587, 0.4433, 0.9158], ["O", 0.2131, 0.361, 0.644], ["O", 0.896, 0.9813, 0.8503], ["O", 0.3431, 0.2506, 0.9108], ["O", 0.3282, 0.7304, 0.7758], ["Ti", 0.8415, 0.0497, 0.8119], ["Ti", 0.3081, 0.4913, 0.677], ["N", 0.8376, 0.1973, 0.7899], ["N", 0.9132, 0.7358, 0.7459], ["Ti", 0.7232, 0.5003, 0.8203], ["O", 0.2905, 0.501, 0.7436], ["N", 0.1269, 0.3452, 0.9581], ["O", 0.1475, 0.4698, 0.6941], ["N", 0.575, 0.5882, 0.8755], ["O", 0.434, 0.4109, 0.965], ["O", 0.1097, 0.7912, 0.6936], ["O", 0.587, 0.8817, 0.9046], ["O", 0.6845, 0.8176, 0.6421], ["Ti", 0.7414, 0.9936, 0.9309], ["B", 0.3892, 0.8047, 0.7516], ["O", 0.0561, 0.9514, 0.879], ["Ti", 0.2232, 0.5216, 0.9349], ["Ti", 0.5201, 0.6333, 0.7346], ["Ti", 0.7673, 0.5227, 0.7397], ["O", 0.004, 0.5214, 0.9611], ["O", 0.7578, 0.0975, 0.8429], ["Ti", 0.119, 0.7792, 0.7317], ["Ti", 0.1161, 0.9946, 0.7866], ["B", 0.8727, 0.2744, 0.8993], ["O", 0.6063, 0.2827, 0.961], ["B", 0.9222, 0.7108, 0.7771], ["N", 0.6227, 0.8024, 0.8536], ["N", 0.9632, 0.9708, 0.7271], ["O", 0.4933, 0.5951, 0.7777]]}, "definitions": "The barrier for holes is the channel's valence edge less the insulator's, and that for electrons is the insulator's conduction edge less the channel's. By our own rule, the glass's valence edge passes over one filled level for every 20 anions, which in oxides usually puts it 0.2 to 0.7 eV under the highest, and with nitrogen can put it further. Its conduction edge passes over up to as many empty levels that are spread over fewer than ten atoms.", "run_times": ["r²SCAN and HSE06 on the channel's crystal (4 atoms): 11 s on 16 vCPUs (Intel Xeon).", "melt, quench and vibrations of the glass with PET-MAD, 6 runs (119 atoms): 1,343 to 1,456 s each on 4 vCPUs (Intel Xeon).", "r²SCAN relaxation of the glass in the DFT code, 6 runs (119 atoms): 259 to 943 s each on 16 vCPUs (AMD EPYC, Intel Xeon).", "levels of the glass in the DFT code, once with HSE06 and twice with dielectric-dependent PBE0, 6 runs (119 atoms): 403 to 967 s each on 16 vCPUs (AMD EPYC, Intel Xeon).", "melt and quench of the insulator on the channel with PET-MAD, 10 runs (300 atoms): 793 to 1,787 s each on 16 vCPUs (AMD EPYC, Intel Xeon).", "r²SCAN relaxation of the stack in the DFT code, 10 runs (390 atoms): 435 to 872 s each on 16 vCPUs (AMD EPYC, Intel Xeon)."]}